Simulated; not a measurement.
{"film": "amorphous Ga–Zn oxide (Ga:Zn = 5:1)", "defect": "one Cl in place of an O", "series": "Cl atoms in place of O in amorphous Ga–Zn oxide (Ga:Zn = 5:1), from site to site", "method": "Plane-wave PAW DFT in our DFT code, at the one k-point (¼, ¼, ¼) and at the film's own fixed lattice. r²SCAN found the structures, with the middle of a smooth cutoff at 330 eV in the searches and then at 540 eV. HSE06, DD-PBE0 and HISS are single points at those structures, at 510 eV. DD-PBE0 has 1/ε∞ = 0.309 of exact exchange, by the film's calculated ε∞, and HISS is a double range-separated hybrid. An even number of electrons was relaxed without spin, and then tested for a lower magnetic state in r²SCAN, but not in the hybrids. \"HSE06, relaxed\" is no single point, but has each structure converged again in HSE06. At each charge DFT relaxed starting structures about the site. Where a first round of those gave a form of the wanted sort, with an even number of electrons, a learned potential proposed more. The lowest form of that sort was taken, which needn't be the lowest in the cell. Where hops were searched, it then settled, step by step, into any lower minimum that it reaches with its charge kept, either over less than 0.2 eV or, if that minimum is no hop away, by a way no higher than its lowest hop. The film wasn't annealed about it. At +1 it's the ion Cl⁻ at the chosen O's site, or within 2.5 Å of it. At −1, r²SCAN searched for a form that traps two further electrons on metals, of which one lies within 4.2 Å of that site or of the ion. Where there is none, or the level (+1/−1) lies over the conduction edge, it's a shallow donor as far as this search shows, and any such trap is at most metastable. Its starts had the ion at or beside its site, so that form and level are for an ion that has had no time to diffuse away. Parting into a neutral vacancy and a distant ion is often lower, and is estimated apart, where both were calculated. That adds the vacancy's formation energy to that of the added ion that is its cell's lowest in r²SCAN, with no interaction or barrier. Charge 0 wasn't searched, since all three traps of one electron that we tested gave it to the band in a larger cell. A formation energy has the Fermi level at the same method's conduction edge, counts Cl from ½Cl₂ and O from ½O₂ at rest, and has Kumagai and Oba's correction for a charge's images. A level (q/q′) is the Fermi level at which those charges' lowest forms tie. Unless they say otherwise, levels are counted from the same method's conduction edge in the perfect cell, with its atoms at rest, so a positive one is in the band. The valence edge is that cell's highest filled level, and a level under it means that the holes would rather be in the band. Two charges' forms may lie at different places, and what is calculated from both then includes the energy of that move. The edges are from a 2×2×2 mesh through Γ. Electrons that spread over more than a quarter of the atoms are the band's, and give no value. Atoms' charges and spins, lengths and harmonic wavenumbers are r²SCAN's, the last with all but the defect's own atoms held. A free energy adds the ideal gases, those atoms' modes and an O₂'s spin states, less the chosen O's three modes for each O of the film that those atoms include or replace, and no other change in the film's vibrations or edges. To see whether the glass itself had relaxed, each of r²SCAN's forms was undone and relaxed, which can miss a gain. A form one hop away wasn't, and may include one. It's the end of a hop that was recorded, and others may end lower. In, Ga and Zn count as bonded to O, F or N within 2.65, 2.35 and 2.5 Å, and to Cl within 0.35 more. Two anions are bonded within 2.1 Å, or 2.3 with Cl. A metal's count of O leaves out an added O₂. Its bond to O is broken or made if it passes that length by 0.15 Å on both sides. Coordinates are in Å from the middle of the defect's anions, or from the O that has most of a lone hole, as are a form's distances to the chosen site and to other forms. The film's change leaves out any atom that is added or taken out, with its bonds.", "film's_making": "The film is modelled by 8 cubic, periodic and stoichiometric cells of 174 atoms, with no surface and no hydrogen of their own. A learned potential cooled each from a melt, at 10 K/ps from 1,900 to 700 K, at no pressure. r²SCAN relaxed the cells to zero pressure, though a cube keeps a shear stress of about 1 GPa, and aged them: it put a vacancy (neutral, and +2) or a proton at each O, or a hydride beside each metal atom, relaxed, undid that and relaxed again, and kept any form that was over 0.04 eV lower with no O–O or metal–metal bond. A wider search can still find lower ones. A sputtered or ALD film isn't made so, and its structure may differ.", "known_errors": "At 30 sites of ten such defects in three compositions, r²SCAN's search was repeated with up to twice the starts and other random shakes. Of their 55 forms, 51 kept their energy within 0.05 eV. The other four differed by 0.3 to 0.5 eV (20 to 35% of r²SCAN's mean gap), two each way, so a search can miss a lower form. The two that fell were among the five traps beside F or Cl, so the level (+1/−1) may well be too high, there by 0.15 eV. In cells four times as large, relaxed again in r²SCAN at the lower cutoff and with no new search, 55 formation energies moved by 0.13 eV, and 39 levels by 0.12 (root mean squares; both about 9% of that gap). Those of charged added O, of two holes and of two trapped electrons moved by up to 0.5. At the same structures, 16 r²SCAN levels differed in VASP by 0.04 eV, and 47 formation energies by 0.08 (root mean squares; 3 and 6% of that gap). At 15 sites this defect's formation energy at +1 was higher there, by 0.13 eV (9%) on average, for a reason that we haven't traced. From each method's conduction edge, 27 two-electron levels of added O, and of N, F or Cl in an O's place, lay on average 0.60 eV higher in r²SCAN than in the RPA with G₀W₀'s edge, and 0.42 higher in HSE06 (20 and 14% of G₀W₀'s gap). DD-PBE0's and HISS's differed from the RPA's by 2 and 4% of it (root mean squares).", "lab_check": "No energy or level of this defect in an amorphous film was compared with a measurement, so those and their trends with composition are unchecked. In crystals, the enthalpies of making ZnCl₂, GaCl₃ and InCl₃ from their metals' oxides and Cl₂, with O₂ given off, were compared with measured ones, at 298 K and with r²SCAN's harmonic modes. HSE06's were 0.06 eV off for each Cl (a root mean square; 25% of these small enthalpies), within our bar of 0.2 eV, r²SCAN's 28%, DD-PBE0's 24% and HISS's 9%. HSE06's changes between metals were off by 12% of the measured changes, within our bar of 50%. None has dispersion, which would lower these open crystals, so errors may cancel there. HSE06's gap of amorphous InGaZnO₄ is 21% under measured ones, and DD-PBE0's and HISS's are 8 to 9% over.", "cell": {"atoms": "Ga60 Zn12 O102", "side_Å": 12.83, "film's_density_g/cm³": 5.2}, "site": "cell 3, site 162 (Ga3), an O that was chosen at random, apart from its cell's others", "that_O_in_the_perfect_film": {"its_metals_(and_how_many_O_each_has)": "Ga at 1.87 Å (5 O), Ga at 1.93 Å (5 O), Ga at 1.95 Å (5 O)", "Bader_charge_e": -1.34, "electron's_potential_energy_over_the_mean_at_O_eV": 0.28, "atoms_within_3.5_Å_of_it_xyz": "O 0.00 0.00 0.00; Ga 1.07 1.16 1.02; Ga -1.49 -0.01 -1.23; Ga -0.47 -1.83 0.51; O 1.02 -2.27 -0.62; O -2.27 -1.28 -0.04; O 1.31 2.31 -0.66; O 1.20 -0.13 2.47; O -2.38 1.49 -0.57; Zn 2.31 -1.05 -1.33; O -0.27 2.41 1.71; Ga -1.97 1.94 1.14; O -0.75 1.33 -2.58; Ga 1.05 1.83 -2.38; O -1.22 -1.93 2.23; O -2.09 0.65 2.47; O -1.73 -0.94 -2.82; O 2.18 0.35 -2.70"}, "cell's_gap_eV": {"r²SCAN": 2.12, "HSE06": 3.35, "DD-PBE0": 4.66, "HISS": 4.3, "HSE06, relaxed": 3.4}, "calculated_static_permittivity_in_the_correction": 11.0, "charges": [{"charge": "+1", "starting_structures": "26", "it_is": "a chloride ion", "its_anions": [{"atom": "Cl", "its_metals_(and_how_many_O_each_has)": "Ga at 2.26 Å (4 O), Ga at 2.31 Å (4 O)", "Bader_charge_e": -0.63}], "from_the_chosen_site_Å": 0.31, "film's_change": {"furthest_move": "Ga by 1.50 Å", "move_over_0.5_Å": "1 Ga", "bonds_broken": "1 Ga–O", "bonds_made": "1 Ga–O"}, "atoms_within_3.5_Å_xyz": "Cl 0.00 0.00 0.00; Ga 1.36 1.15 1.39; Ga -0.63 -2.16 0.54; O 1.01 -2.43 -0.46; O 1.59 2.15 -0.42; Ga -1.82 1.64 1.22; O -2.54 1.20 -0.47; O -0.58 1.26 -2.52; O -2.48 -1.52 0.21; O -0.15 2.27 1.87; Zn 2.44 -1.25 -1.10; Ga 1.21 1.67 -2.15; O 1.44 -0.26 2.65; Ga -2.80 -0.46 -1.26; O -1.12 -2.07 2.33; O -1.93 0.47 2.66; O -1.79 -1.09 -2.65; O 2.32 0.18 -2.47", "its_own_atoms'_wavenumbers_cm⁻¹": [342, 257, 193], "formation_energy_eV": {"r²SCAN": 2.9, "HSE06": 3.29, "DD-PBE0": 3.87, "HISS": 3.87, "HSE06, relaxed": 3.31}, "of_which_the_images'_correction_in_r²SCAN_eV": 0.13, "to_add_for_a_free_energy_eV": {"against": "1 bar of Cl₂ and 0.2 bar of O₂", "100 °C": -0.02, "250 °C": -0.04}}, {"charge": "−1", "starting_structures": "52, of which 29 shared their charge with a band, or had no bond to hold it", "it_is": "a chloride ion, with two electrons trapped near it", "its_anions": [{"atom": "Cl", "its_metals_(and_how_many_O_each_has)": "Ga at 2.40 Å (4 O), Ga at 2.47 Å (2 O)", "Bader_charge_e": -0.67}], "trapped_electrons": {"of_the_highest_filled_level": "Ga with 2 O has 29% (and gains 0.92 e), Ga with 5 O has 10% (and gains 0.21 e)", "closest_of_those_metals": "Ga–Ga at 2.46 Å, against 2.99 in the perfect film"}, "from_the_chosen_site_Å": 0.39, "film's_change": {"furthest_move": "Ga by 1.61 Å", "move_over_0.5_Å": "2 Ga, 2 Zn and 6 O", "bonds_broken": "4 Ga–O and 2 Zn–O", "bonds_made": "4 Ga–O and 2 Zn–O"}, "atoms_within_3.5_Å_xyz": "Cl 0.00 0.00 0.00; Ga 1.48 1.56 1.06; Ga 1.16 -1.62 1.45; O 1.94 -2.04 -0.26; O 1.78 0.10 2.19; Ga -1.73 1.99 1.15; O -2.36 1.62 -0.55; Ga -2.76 -0.11 -1.20; O -0.43 1.67 -2.55; O -0.01 2.63 1.67; O 1.73 2.52 -0.57; Zn 2.80 -0.73 -1.31; O -1.77 0.80 2.55; O -1.72 -0.64 -2.63; O -3.18 -1.02 0.26; Ga 1.34 2.09 -2.29", "its_own_atoms'_wavenumbers_cm⁻¹": [269, 219, 142], "trapped_electrons'_Kohn–Sham_level_from_the_conduction_edge_eV": {"r²SCAN": -0.66, "HSE06": -1.33, "DD-PBE0": -2.45, "HISS": -1.89, "HSE06, relaxed": -1.39}, "formation_energy_eV": {"r²SCAN": 3.4, "HSE06": 3.33, "DD-PBE0": 2.88, "HISS": 3.3, "HSE06, relaxed": 3.29}, "of_which_the_images'_correction_in_r²SCAN_eV": 0.14, "to_add_for_a_free_energy_eV": {"against": "1 bar of Cl₂ and 0.2 bar of O₂"}}], "between_the_charges'_forms_in_r²SCAN_Å": {"+1 and −1": 0.5}, "levels_from_the_conduction_edge_eV": {"(+1/−1)": {"r²SCAN": 0.25, "HSE06": 0.02, "DD-PBE0": -0.5, "HISS": -0.29, "HSE06, relaxed": -0.01}}, "stablest_of_these_charges_at_the_conduction_edge,_before_any_hop": {"r²SCAN": "+1", "HSE06": "+1", "DD-PBE0": "−1", "HISS": "−1", "HSE06, relaxed": "−1"}, "those_methods_agree_on_it": false, "formation_energy_of_this_site's_bare_vacancy,_before_any_settling_elsewhere,_by_charge_eV": {"+2": {"r²SCAN": 4.58, "HSE06": 4.92, "DD-PBE0": 6.1, "HISS": 6.0, "HSE06, relaxed": 4.97}, "0": {"r²SCAN": 4.35, "HSE06": 4.14, "DD-PBE0": 4.24, "HISS": 4.53, "HSE06, relaxed": 4.15}}, "energy_of_filling_it_from_½Cl₂,_with_electrons_at_the_conduction_edge_eV": {"from charge 0 to +1": {"r²SCAN": -1.44, "HSE06": -0.85, "DD-PBE0": -0.37, "HISS": -0.65, "HSE06, relaxed": -0.84}, "from charge +2 to +1": {"r²SCAN": -1.67, "HSE06": -1.63, "DD-PBE0": -2.23, "HISS": -2.13, "HSE06, relaxed": -1.66}}, "if_it_parts_into_that_vacancy_and_a_distant_ion": {"added_ions_compared_in_this_cell": 1, "formation_energy_of_the_lowest_at_−1_eV": {"r²SCAN": -1.68, "HSE06": -1.6, "DD-PBE0": -2.25, "HISS": -2.28, "HSE06, relaxed": -1.62}, "its_sum_with_the_neutral_vacancy's_eV": {"r²SCAN": 2.67, "HSE06": 2.55, "DD-PBE0": 1.99, "HISS": 2.24, "HSE06, relaxed": 2.52}, "that_sum_over_the_searched_form_at_−1_eV": {"r²SCAN": -0.72, "HSE06": -0.78, "DD-PBE0": -0.89, "HISS": -1.06, "HSE06, relaxed": -0.77}, "level_(+1/−1)_with_that_sum,_from_the_conduction_edge_eV": {"r²SCAN": -0.12, "HSE06": -0.37, "DD-PBE0": -0.94, "HISS": -0.82, "HSE06, relaxed": -0.39}}, "notes": ["At charge +1, the film doesn't go back once the defect is undone, but in r²SCAN stays 0.07 eV over where it began.", "At charge −1, the film doesn't go back once the defect is undone, but in r²SCAN stays 0.07 eV over where it began.", "In r²SCAN and HSE06 it's a shallow donor here, unless the ion can leave its site behind, and this form at −1 is at most metastable."], "note_on_the_runs": "A run of rough relaxations has up to four, with the time of all and the steps of the longest.", "run_times": ["rough r²SCAN relaxations of a search, in our DFT code, 38 runs (174 atoms): 55 to 2,666 s each on 4 vCPUs (AMD EPYC, Intel Xeon).", "relaxations with a learned potential, and not DFT (174 atoms): 3 s on one shared H100.", "r²SCAN relaxation and single point, in our DFT code, 5 runs (174 atoms): 189 to 1,057 s each on 8 vCPUs (AMD EPYC, Intel Xeon).", "single points in HSE06, DD-PBE0, HISS, with the search for lower states, in our DFT code, 3 runs (174 atoms): 43 to 65 s each on one H100.", "HSE06 relaxation and single point, in our DFT code, 3 runs (174 atoms): 23 to 24 s each on one H100.", "r²SCAN force constants by finite differences, in our DFT code, 3 runs (174 atoms): 201 to 383 s each on 8 vCPUs (AMD EPYC, AMD EPYC 9755).", "the molecule Cl₂ in each method, with its modes, in our DFT code (2 atoms): 144 s on 8 vCPUs (AMD EPYC).", "the molecule O₂ in each method, in our DFT code (2 atoms): 44 s on one H200.", "single points in r²SCAN, HSE06, DD-PBE0, HISS, with the search for lower states, in our DFT code (174 atoms): 124 s on one H100.", "single points in HSE06, with the search for lower states, in our DFT code (174 atoms): 39 s on one H100."]}